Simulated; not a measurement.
{"formula": "KNO3", "space_group": "Pnma", "property": "band gap under pressure", "method": {"name": "r²SCAN, from cells of slightly less and more volume with the shape and atoms relaxed, at 0 K", "program": "dft", "known_error": "In our tests of r²SCAN on nine mostly stiff crystals without moments, the gap's dE/d ln V was on average 1.0 eV from the measured one and its dE/dP 7 meV per GPa, though a soft crystal's error per GPa can be many times that."}, "notes": ["The remaining notes are on the crystal's structure and ground state.", "The gap in r²SCAN is typically 20 to 30% too narrow, by our tests."], "caution": "Some of these results are doubtful; see the notes after them.", "values": {"gap_slope_with_pressure_meV_per_GPa": -34.2, "gap_slope_with_log_volume_eV": 0.63, "least_direct_gap_slope_with_log_volume_eV": 0.6, "hydrostatic_bulk_modulus_GPa": 18.6}, "structure": {"cell": {"a": 6.226, "b": 5.421, "c": 9.198}, "sites": [["K", "4c", 0.2457, 0.25, 0.0836], ["N", "4c", 0.0915, 0.25, 0.7462], ["O", "4c", 0.095, 0.25, 0.6099], ["O", "8d", 0.0917, 0.0496, 0.8144]], "relaxed_in": "r²SCAN", "starting_structure": "a measured one from the Crystallography Open Database"}, "ground_state": {"method": "r²SCAN", "program": "dft", "energy_above_hull_meV_per_atom": 0, "band_gap_eV": 3.51, "magnetic_order": "none"}, "notes_on_the_results": {"notes": ["With 2% less and more volume (steps of 0.02 in ln V), and the shape and atoms relaxed, the pressure changes by +0.39 and −0.35 GPa, which is a bulk modulus of 18.6 GPa. Each 1% of volume changes a by 0.62%, b by 0.16% and c by 0.22%.", "The r²SCAN gap changes by −13 meV when squeezed and by +12 meV when stretched, so dE/d ln V is 0.63 eV and dE/dP is −34.2 meV per GPa.", "The least direct gap changes by −12 meV when squeezed and by +12 meV when stretched, so its dE/d ln V is 0.60 eV and its dE/dP is −32.2 meV per GPa.", "A slope of under 1 eV in the volume is within the method's error, so even its sign is unsure."]}, "run_times": {"this_property": ["r²SCAN relaxation in a fixed cell, 6 runs (20 atoms, 120 k-points): from 8 s (1 step) to 14 s (6 steps) on 16 vCPUs (AMD EPYC), summing to 70 s.", "r²SCAN single point with band energies, 3 runs (20 atoms, 36 k-points, bands at 48 k-points): 8 s each on 16 vCPUs (AMD EPYC), summing to 24 s.", "Together these used 25 vCPU-minutes."]}}